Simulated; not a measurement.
{"material": "amorphous Sb₄₅Se₅₅", "family": "infrared chalcogenide glasses", "design": {"base": "Se", "second": "Sb", "second_percent": 45, "third": null, "third_percent": 0, "fourth": null, "fourth_percent": 0}, "nominal_atomic_percent": {"Sb": 45.0, "Se": 55.0}, "method": "One cell of this glass, which learned potentials quenched from the melt and DFT then relaxed. One cell's values scatter about the glass's. The melts were cooled under a load, which was chosen to bring six trial glasses near their measured densities. So fast a quench leaves more disorder than a real glass has, and the composition may really crystallise or unmix. VASP then calculated the cells in r²SCAN+rVV10 at one k-point, without spin. A cell counts as relaxed if no force is over 0.15 eV/Å. A learned potential proposes how the ions follow a strain or a field, and directions in which it slides are pinned. That can leave one cell's modulus a fifth too high. The moduli are Voigt's averages, an upper bound. Neighbours are counted within 0.4 Å of the sum of their covalent radii but not across four-membered rings, and their means are over the atoms. The mean bond length averages each kind of bond's median. The formation energy is from the elements' crystals and molecules, whose runs had their own cutoff and k-meshes, with no correction. The electrons' responses are plain r²SCAN's. The spectrum is of independent electrons on a finer mesh, with the empty bands raised by HSE06's shift. Tauc's line is fitted where α is 100,000 to 400,000 per cm. The index is at 1550 nm, from that spectrum alone. The index leaves out the defects' absorption, below the Tauc gap or under 0.25 eV in r²SCAN. A nearly gapless cell's index can be a fifth from the others'.", "check_against_measurements": {"summary": "Against measurements on chalcogenide films and glasses, this method's mean error, and its root-mean-square error in a change, were: density 3% low and 4% (32 cases, and 1 with no value); Young's modulus 14% low and 20% (32 cases); index 7% high and 11% (18 cases); dielectric constant κ 4% high and 24% (8 cases, and 2 with no value); Tauc gap 22% low and 29% (27 cases). Over amorphous materials of all sorts, they were 1% high and 2% for 50 bond lengths, and 1% high and 13% for 53 coordination numbers. Between like materials the Tauc gap did no better than predicting no change. There were too few cases to judge dielectric constant κ. No formation energy or thermal conductivity was compared.", "properties": {"density": {"bar": "met", "least_change_taken_as_resolved": "10%"}, "Young's modulus": {"bar": "missed, with an error in a change of 20%, against a bar of 13% and 44% for predicting no change", "least_change_taken_as_resolved": "22%"}, "refractive index": {"bar": "missed, with an error in a change of 11%, against a bar of 3.5% and 22% for predicting no change", "least_change_taken_as_resolved": "13%"}, "mean bond length": {"bar": "missed, with an error in a change of 2.7% among films, against a bar of 2% and 22% for predicting no change", "least_change_taken_as_resolved": "4%"}, "mean coordination number": {"bar": "missed, with an error in a change of 13% (15% among films), against a bar of 10% and 69% for predicting no change", "least_change_taken_as_resolved": "17%"}}, "failed": {"Tauc gap, between like materials": "an error in a change of 29%, against a bar of 9% and 24% for predicting no change"}}, "atoms_in_the_cell": {"Sb": 46, "Se": 56}, "density_g_per_cm3": 5.216, "youngs_modulus_gpa": 17.121, "mean_coordination": 2.569, "mean_bond_length_angstrom": 2.664, "formation_energy_ev_per_atom": -0.15, "static_dielectric_constant": 23.531, "refractive_index": 3.426, "tauc_gap_ev": 1.24, "bulk_modulus_gpa": 17.019, "shear_modulus_gpa": 6.425, "electronic_dielectric_constant": 10.979, "hse06_gap_between_levels_at_gamma_ev": 1.25, "failures": [], "structure_from_the_learned_potential": {"cubic_cell_side_angstrom": 14.554, "positions_angstrom": {"Sb": [[6.485, 5.578, 9.247], [14.205, 4.472, 7.343], [13.627, 2.999, 12.053], [6.949, 11.999, 2.324], [4.414, 2.735, 0.859], [13.241, 11.814, 4.176], [11.14, 14.168, 5.912], [3.606, 12.495, 5.037], [0.978, 5.884, 1.813], [4.073, 9.351, 2.545], [5.481, 7.22, 11.388], [5.225, 13.066, 8.746], [1.211, 5.572, 10.426], [7.727, 12.709, 10.149], [0.028, 0.026, 9.868], [7.93, 4.888, 5.589], [2.261, 8.393, 12.902], [12.782, 3.195, 1.788], [13.847, 8.654, 5.589], [8.654, 1.817, 0.344], [11.678, 11.076, 7.992], [4.835, 13.989, 14.021], [11.165, 8.567, 11.491], [13.756, 11.729, 12.525], [10.61, 6.155, 2.538], [2.777, 7.85, 7.635], [0.001, 5.986, 4.753], [1.074, 14.311, 2.564], [5.175, 5.398, 0.103], [10.429, 14.54, 12.051], [6.818, 10.611, 5.797], [4.323, 4.737, 4.626], [11.311, 8.4, 6.945], [1.967, 14.385, 14.328], [2.729, 11.902, 10.719], [13.054, 8.574, 0.63], [8.506, 9.375, 9.188], [1.329, 0.465, 6.618], [8.916, 5.398, 13.005], [10.748, 4.721, 9.663], [1.665, 2.751, 0.011], [4.894, 1.342, 9.191], [6.965, 8.784, 0.038], [8.038, 0.935, 4.135], [10.38, 11.369, 0.102], [9.01, 1.768, 8.489]], "Se": [[5.804, 6.348, 6.044], [6.606, 3.7, 3.679], [0.232, 8.142, 8.032], [4.334, 9.847, 5.315], [13.669, 9.172, 11.886], [6.709, 1.989, 7.355], [4.112, 6.189, 2.385], [1.765, 11.416, 13.147], [13.642, 0.394, 12.353], [13.249, 5.438, 0.492], [6.657, 8.874, 2.638], [10.161, 10.551, 5.938], [7.413, 11.405, 14.33], [14.264, 12.023, 9.88], [1.014, 8.471, 1.534], [12.949, 14.445, 4.002], [11.716, 5.292, 7.297], [2.507, 5.776, 12.726], [10.221, 2.079, 6.174], [2.436, 14.522, 10.795], [10.385, 3.262, 13.406], [0.728, 2.791, 2.529], [13.801, 11.909, 6.725], [7.494, 8.882, 11.516], [13.096, 11.202, 0.773], [11.812, 8.439, 2.942], [10.516, 14.467, 0.105], [6.234, 13.159, 6.218], [5.03, 12.429, 11.877], [1.425, 3.018, 10.881], [9.075, 6.942, 4.461], [4.385, 11.961, 2.035], [2.778, 0.697, 4.333], [3.096, 5.448, 8.664], [7.802, 0.129, 11.839], [6.183, 9.777, 8.173], [10.605, 11.837, 12.094], [6.68, 0.073, 2.016], [13.963, 2.354, 5.979], [12.172, 6.161, 11.361], [2.471, 7.025, 5.132], [5.119, 1.852, 13.084], [9.672, 2.38, 2.651], [7.71, 5.033, 0.754], [9.593, 13.759, 8.631], [12.067, 4.475, 3.977], [10.292, 8.694, 14.008], [1.239, 11.74, 3.417], [2.491, 12.532, 7.315], [9.456, 13.282, 4.153], [3.152, 2.162, 7.426], [4.365, 9.328, 14.26], [8.688, 6.814, 8.522], [7.094, 4.281, 11.514], [3.498, 8.859, 10.605], [12.471, 2.757, 9.728]]}}, "structure_relaxed_by_dft": {"cubic_cell_side_angstrom": 14.723, "positions_angstrom": {"Sb": [[6.447, 5.891, 9.681], [14.367, 4.496, 7.603], [13.729, 2.614, 12.308], [7.173, 11.786, 2.773], [4.509, 2.771, 0.975], [13.42, 12.181, 3.955], [11.395, 14.381, 6.031], [3.566, 12.782, 4.854], [0.824, 6.176, 2.091], [4.068, 9.081, 2.617], [5.566, 7.572, 11.909], [4.648, 13.76, 8.581], [1.152, 5.628, 10.948], [7.179, 13.143, 10.17], [0.578, 14.654, 9.628], [8.091, 5.12, 5.803], [2.174, 8.596, 13.543], [13.055, 3.386, 1.863], [14.061, 8.567, 5.645], [9.03, 1.685, 0.054], [12.0, 11.325, 7.875], [4.625, 14.075, 14.534], [11.395, 8.64, 11.34], [14.043, 11.676, 12.035], [10.099, 6.932, 2.341], [2.861, 7.629, 7.631], [14.278, 5.738, 4.868], [1.404, 14.681, 2.605], [5.244, 5.401, 0.114], [10.542, 14.532, 11.518], [6.18, 10.477, 6.226], [4.565, 4.642, 4.668], [11.568, 8.514, 7.151], [1.711, 14.634, 14.477], [3.155, 11.964, 11.014], [13.135, 8.844, 0.505], [8.24, 9.712, 9.488], [1.648, 1.463, 5.747], [8.788, 5.496, 13.255], [10.801, 4.711, 9.862], [1.749, 2.787, 0.129], [4.939, 1.898, 8.846], [7.727, 8.214, 0.99], [8.358, 0.741, 3.884], [10.653, 11.694, 14.405], [8.934, 1.685, 8.313]], "Se": [[5.791, 6.344, 6.197], [7.068, 3.892, 3.809], [0.316, 8.146, 8.053], [3.728, 10.013, 5.717], [13.924, 9.061, 11.673], [6.747, 2.059, 6.975], [4.125, 6.07, 2.38], [1.694, 11.617, 13.169], [13.876, 0.047, 11.965], [13.456, 5.676, 0.593], [6.572, 8.584, 3.274], [10.344, 10.543, 6.055], [7.713, 10.813, 0.439], [0.387, 12.024, 9.588], [0.805, 8.764, 1.779], [13.275, 0.059, 4.191], [11.879, 5.256, 7.554], [2.406, 5.934, 13.221], [10.287, 2.032, 6.057], [2.857, 14.678, 10.928], [10.504, 3.574, 13.625], [0.849, 3.092, 2.644], [14.137, 11.769, 6.42], [7.477, 9.301, 11.912], [13.287, 11.492, 0.263], [11.688, 8.998, 2.71], [11.059, 0.083, 14.109], [6.01, 13.193, 6.219], [5.269, 12.434, 12.543], [1.354, 3.028, 11.22], [9.362, 7.218, 4.806], [4.555, 11.78, 2.378], [3.823, 0.447, 3.514], [3.189, 5.583, 9.396], [7.946, 0.303, 11.783], [5.77, 9.939, 8.725], [10.497, 11.894, 11.79], [7.341, 14.208, 1.751], [14.042, 2.045, 6.944], [12.048, 6.137, 11.683], [2.382, 6.422, 5.384], [5.279, 1.654, 13.504], [10.051, 2.093, 2.396], [7.723, 4.783, 0.819], [9.186, 13.826, 8.437], [12.12, 4.409, 4.02], [10.545, 8.995, 13.835], [1.219, 12.064, 3.148], [2.019, 13.984, 6.999], [9.811, 13.318, 4.277], [3.134, 2.986, 7.334], [4.437, 9.094, 14.688], [8.636, 7.169, 8.891], [7.235, 4.232, 11.568], [3.449, 8.932, 11.169], [12.428, 2.693, 10.054]]}}, "run_times": ["melt and quench on a learned NEP in LAMMPS, and an anneal on PET-MAD-S 1.6, 6 runs (98 to 102 atoms): 977 to 1,271 s each on 4 vCPUs (AMD EPYC).", "r²SCAN+rVV10 relaxation in VASP, 6 runs (98 to 102 atoms): 710 to 2,126 s each on 16 vCPUs (AMD EPYC, Intel Xeon).", "r²SCAN response to a field in VASP, 4 runs (98 to 102 atoms): 1,260 to 3,046 s each on 16 vCPUs (AMD EPYC, Intel Xeon).", "r²SCAN+rVV10 force constants in VASP, 4 runs (98 to 102 atoms): 444 to 762 s each on 16 vCPUs (AMD EPYC, Intel Xeon).", "r²SCAN+rVV10 elastic constants in VASP, 6 runs (98 to 102 atoms): 619 to 2,160 s each on 16 vCPUs (AMD EPYC, Intel Xeon).", "HSE06 levels in VASP, 4 runs (98 to 102 atoms): 170 to 281 s each on 16 vCPUs (AMD EPYC).", "r²SCAN optical spectrum in VASP, 4 runs (98 to 102 atoms): 581 to 707 s each on 16 vCPUs (AMD EPYC)."]}